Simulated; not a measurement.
{"formula": "Mo3Al2C", "space_group": "P4_132", "property": "vacancy", "of": {"defect": "Al vacancy", "charge": 0}, "method": {"name": "r²SCAN supercell, relaxed in a fixed cell", "program": "dft", "known_error": "In 25 pure metals the vacancy's energy was 0.3 eV from the measured one on average and up to 1.1 eV off; no alloy or metallic compound was checked, and of magnetic compounds only two oxides, whose O vacancies were 0.3 and 0.9 eV too high."}, "notes": ["It is in a supercell of 48 atoms that repeats every 9.7 Å.", "In the compound the chemical potential of Al is at most its element's, and wherever it is lower, the vacancy costs less by as much."], "values": {"formation_energy_with_its_atom_put_in_its_element_eV": 0.99, "the_same_with_no_atom_moved_eV": 2.29, "element_as": "fcc Al (space group Fm-3m)", "change_of_net_moment_muB": 0.0}, "structure": {"cell": {"a": 6.853}, "sites": [["Mo", "12d", 0.125, 0.2015, 0.4515], ["Al", "8c", 0.0668, 0.0668, 0.0668], ["C", "4a", 0.375, 0.375, 0.375]], "relaxed_in": "r²SCAN", "starting_structure": "a calculated one from the Materials Project"}, "ground_state": {"method": "r²SCAN", "program": "dft", "energy_above_hull_meV_per_atom": 61, "magnetic_order": "none"}, "notes_on_the_results": {"notes": ["Relaxing moves the nearest atoms: 3 Al by 0.53 Å inwards on average; 9 Mo by 0.06 to 0.18 Å outwards. The distances that shorten by 0.4 Å or more, to under 3.6 Å, are 3 Al–Al from 4.35 to 3.46 Å.", "The vacancy is set against the supercell relaxed without it, which lies 0.06 eV under the undistorted crystal. A learned potential (PET-OMat) gave DFT its first guess, and found no other low minimum by pushing the atoms around this vacancy. From the undistorted crystal, DFT reached the same energy."]}, "run_times": {"this_property": ["The learned potential PET-OMat, relaxations of a supercell with a vacancy (47 atoms, 1 defect position): 24 s on 16 vCPUs (Intel Xeon).", "r²SCAN relaxation in a fixed cell (47 atoms, 3×3×3 k-mesh, 6 steps): 41 s on 4 vCPUs (Intel Xeon 6975P-C).", "r²SCAN relaxation in a fixed cell (47 atoms, 3×3×3 k-mesh, 8 steps): 2.4 min on 16 vCPUs (Intel Xeon).", "r²SCAN relaxation in a fixed cell (48 atoms, 3×3×3 k-mesh, 6 steps): 4 s on one H100 GPU.", "r²SCAN single point, 8 runs: from 6 s (24 atoms, 54 k-points) to 5.8 min (48 atoms, 6×6×6 k-mesh) on 4 vCPUs, summing to 14 min.", "r²SCAN single point (47 atoms, 3×3×3 k-mesh, spin-polarised): 32 s on 16 vCPUs (Intel Xeon).", "Together these used 1.9 vCPU-hours and 4 s of an H100.", "Its runs, timed or not, include those on the perfect crystal, but not any shared ones behind its element's energy."]}}